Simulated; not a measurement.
{"formula": "Ag2ZnSiO4", "space_group": "Pc", "property": "phonon spectrum", "method": {"name": "harmonic phonons by finite displacements in r²SCAN", "program": "The DFT code for the forces and phonopy 4.13 for the dynamical matrices, with our own scripts for the force constants, their interpolation and the sums", "known_error": "In our tests of r²SCAN on insulators without moments, the highest optical frequency at Γ, without any longitudinal shift, was typically 1.3% from the measured one (91 crystals) and the entropy at 298 K 1.2% (62), with nine in ten within about 6 and 4%, but one soft polar mode was 30% too low. Those tests had phonopy's usual interpolation, and not this one, which hasn't been tested against measurement. It's least sure for the softest sound waves, which it can make too stiff or too soft, and so for the displacements, above all in layers, chains or molecules."}, "notes": ["The force constants are from frozen waves at 8 distinct wavevectors, on a superlattice that is at least 10 Å across. One further wave was calculated apart, and the interpolation doesn't use it.", "The LO–TO splitting is from Born charges and ε∞ found by perturbation theory with r²SCAN.", "The optical frequencies at Γ are without the shift of the longitudinal modes.", "The sums over the modes are given whether or not the crystal survives to each temperature, and leave out anharmonicity and thermal expansion.", "An instability between the calculated wavevectors could be missed, as could a weak one to a uniform strain.", "The Debye temperature is that of a Debye spectrum with the same mean frequency, and can lie far from the usual one, which rests on the sound waves.", "Wavevectors q are in the reciprocal axes of the conventional cell.", "The remaining notes are on the crystal's structure and ground state.", "r²SCAN puts Cu's and Ag's filled d levels too high, so such a compound's gap is typically 0.8 to 1.5 eV too narrow, and can close."], "values": {"has_imaginary_modes": false, "highest_frequency_cm-1": 956, "optical_frequencies_at_gamma_cm-1": [40, 44, 52, 53, 55, 61, 67, 72, 73, 92, 109, 128, 130, 132, 157, 184, 191, 220, 225, 239, 258, 277, 287, 302, 316, 331, 343, 357, 390, 448, 451, 478, 481, 509, 514, 522, 550, 849, 856, 870, 883, 886, 896, 904, 930], "highest_longitudinal_frequency_at_gamma_cm-1": 956, "frequencies_at_zone_boundary_cm-1": {"q = (0, 0, 1/2)": [30, 30, 40, 40, 50, 50, 69, 69, 80, 80, 91, 91, 113, 113, 126, 126, 138, 138, 176, 176, 221, 221, 251, 251, 279, 279, 322, 322, 345, 345, 372, 372, 452, 452, 480, 480, 511, 511, 553, 553, 852, 852, 876, 876, 902, 902, 938, 938], "q = (0, 1/2, 1/2)": [38, 38, 45, 45, 57, 57, 64, 64, 74, 74, 88, 88, 116, 116, 128, 128, 162, 162, 171, 171, 227, 227, 251, 251, 285, 285, 309, 309, 337, 337, 370, 370, 453, 453, 487, 487, 513, 513, 542, 542, 849, 849, 878, 878, 898, 898, 940, 940], "q = (0, 1/2, 0)": [39, 43, 44, 46, 49, 54, 55, 56, 68, 68, 70, 77, 119, 125, 127, 131, 145, 149, 191, 200, 222, 232, 240, 262, 287, 291, 300, 312, 338, 342, 357, 377, 452, 454, 485, 487, 513, 513, 536, 540, 850, 850, 878, 887, 897, 898, 913, 956], "q = (1/2, 0, 1/2)": [40, 40, 46, 46, 55, 55, 58, 58, 63, 63, 70, 70, 110, 110, 131, 131, 151, 151, 182, 182, 225, 225, 254, 254, 288, 288, 313, 313, 338, 338, 372, 372, 450, 450, 482, 482, 523, 523, 538, 538, 852, 852, 877, 877, 894, 894, 944, 944], "q = (1/2, 0, 0)": [40, 41, 47, 48, 53, 54, 62, 62, 67, 68, 86, 89, 110, 115, 125, 131, 158, 159, 179, 184, 189, 203, 253, 260, 284, 289, 306, 313, 339, 347, 370, 379, 453, 454, 483, 484, 514, 518, 542, 548, 848, 853, 877, 877, 892, 898, 943, 945], "q = (1/2, 1/2, 1/2)": [46, 46, 49, 49, 54, 54, 55, 55, 64, 64, 72, 72, 116, 116, 130, 130, 163, 163, 185, 185, 224, 224, 251, 251, 290, 290, 312, 312, 337, 337, 376, 376, 451, 451, 485, 485, 524, 524, 528, 528, 849, 849, 884, 884, 896, 896, 939, 939], "q = (1/2, 1/2, 0)": [48, 50, 52, 54, 58, 58, 63, 64, 69, 71, 81, 92, 121, 122, 130, 131, 151, 173, 177, 181, 185, 211, 241, 267, 284, 290, 312, 318, 334, 342, 377, 378, 445, 458, 479, 498, 513, 522, 531, 538, 848, 850, 888, 889, 897, 901, 929, 936]}, "dispersion_cm-1": {"(ζ, 0, 0)": {"ζ = 0": [0, 0, 0, 40, 44, 52, 53, 55, 61, 67, 72, 73, 92, 114, 130, 130, 132, 157, 184, 192, 220, 225, 258, 259, 287, 295, 316, 316, 331, 346, 357, 390, 450, 451, 478, 483, 512, 514, 546, 550, 849, 858, 874, 885, 886, 904, 930, 951], "ζ = 1/4*": [25, 36, 44, 44, 54, 56, 63, 65, 68, 69, 78, 82, 101, 112, 127, 132, 139, 153, 179, 184, 209, 217, 255, 257, 285, 294, 313, 318, 336, 343, 365, 383, 450, 451, 482, 484, 514, 515, 545, 550, 849, 856, 875, 880, 889, 905, 934, 948], "ζ = 1/2": [40, 41, 47, 48, 53, 54, 62, 62, 67, 68, 86, 89, 110, 115, 125, 131, 158, 159, 179, 184, 189, 203, 253, 260, 284, 289, 306, 313, 339, 347, 370, 379, 453, 454, 483, 484, 514, 518, 542, 548, 848, 853, 877, 877, 892, 898, 943, 945]}, "(0, ζ, 0)": {"ζ = 0": [0, 0, 0, 40, 44, 52, 53, 55, 61, 67, 72, 74, 103, 109, 128, 130, 132, 159, 191, 199, 225, 225, 239, 272, 277, 302, 307, 319, 332, 343, 357, 390, 448, 463, 481, 483, 509, 522, 522, 551, 849, 856, 870, 883, 896, 904, 918, 956], "ζ = 1/4*": [23, 26, 43, 46, 48, 52, 55, 64, 64, 66, 70, 77, 109, 116, 127, 131, 134, 159, 190, 200, 222, 229, 238, 268, 280, 297, 306, 316, 333, 343, 357, 383, 449, 460, 483, 485, 510, 517, 529, 547, 849, 853, 875, 884, 895, 902, 915, 955], "ζ = 1/2": [39, 43, 44, 46, 49, 54, 55, 56, 68, 68, 70, 77, 119, 125, 127, 131, 145, 149, 191, 200, 222, 232, 240, 262, 287, 291, 300, 312, 338, 342, 357, 377, 452, 454, 485, 487, 513, 513, 536, 540, 850, 850, 878, 887, 897, 898, 913, 956]}, "(0, 0, ζ)": {"ζ = 0": [0, 0, 0, 40, 44, 52, 53, 55, 61, 67, 73, 73, 92, 109, 130, 130, 133, 157, 184, 194, 220, 237, 249, 258, 282, 287, 316, 323, 331, 344, 357, 390, 448, 451, 478, 482, 509, 514, 550, 555, 849, 857, 873, 886, 896, 904, 930, 942], "ζ = 1/4*": [17, 23, 39, 47, 50, 52, 60, 68, 69, 72, 74, 78, 97, 113, 125, 129, 133, 153, 180, 188, 218, 233, 246, 256, 280, 283, 320, 323, 337, 346, 360, 385, 450, 452, 479, 482, 510, 513, 551, 555, 850, 856, 874, 882, 898, 905, 932, 942], "ζ = 1/2": [30, 30, 40, 40, 50, 50, 69, 69, 80, 80, 91, 91, 113, 113, 126, 126, 138, 138, 176, 176, 221, 221, 251, 251, 279, 279, 322, 322, 345, 345, 372, 372, 452, 452, 480, 480, 511, 511, 553, 553, 852, 852, 876, 876, 902, 902, 938, 938]}}, "density_of_states": {"bin_width_cm-1": 50, "percent_of_modes": [8, 17, 10, 7, 5, 7, 8, 4, 1, 7, 8, 0, 0, 0, 0, 0, 2, 9, 5, 0]}, "mean_frequency_cm-1": 345, "mean_frequency_by_element_cm-1": {"Ag": 75, "Zn": 183, "Si": 563, "O": 465}, "debye_temperature_of_the_mean_frequency_K": 661, "widest_gap_cm-1": 293, "branch_groups": [{"branches": 28, "range_cm-1": [0, 323], "kinetic_energy_percent": {"Ag": 43, "O": 31, "Zn": 19}}, {"branches": 4, "range_cm-1": [331, 390], "kinetic_energy_percent": {"O": 86}}, {"branches": 2, "range_cm-1": [445, 463], "kinetic_energy_percent": {"O": 89}}, {"branches": 2, "range_cm-1": [478, 498], "kinetic_energy_percent": {"O": 72, "Si": 22}}, {"branches": 4, "range_cm-1": [509, 555], "kinetic_energy_percent": {"O": 75, "Si": 21}}, {"branches": 2, "range_cm-1": [848, 858], "kinetic_energy_percent": {"O": 96}}, {"branches": 4, "range_cm-1": [870, 906], "kinetic_energy_percent": {"O": 61, "Si": 39}}, {"branches": 2, "range_cm-1": [913, 956], "kinetic_energy_percent": {"O": 62, "Si": 38}}], "zero_point_energy_meV_per_atom": 64.1, "vibrational_free_energy_meV_per_atom": {"50 K": 63, "100 K": 59, "200 K": 44, "298 K": 20, "600 K": -88, "1000 K": -286}, "vibrational_entropy_J_per_K_mol_atoms": {"50 K": 4.4, "100 K": 10.2, "200 K": 19.5, "298 K": 26.5, "600 K": 41.4, "1000 K": 53.4}, "isochoric_heat_capacity_J_per_K_mol_atoms": {"50 K": 6.3, "100 K": 10.7, "200 K": 16.1, "298 K": 19.1, "600 K": 22.9, "1000 K": 24.1}, "isochoric_specific_heat_at_298_K_J_per_g_K": 0.41, "mean_on_site_force_constant_N_per_m": {"Ag": 51, "Zn": 179, "Si": 674, "O": 269}, "rms_displacement_along_one_axis_at_298_K_Å": {"Ag": 0.148, "Zn": 0.106, "Si": 0.092, "O": 0.117}, "rms_displacement_along_one_axis_at_0_K_Å": {"Ag": 0.051, "Zn": 0.045, "Si": 0.044, "O": 0.06}, "rms_displacement_by_axis_at_298_K_Å": {"Ag": {"a": 0.145, "b": 0.163, "c": 0.141}, "Zn": {"a": 0.107, "b": 0.107, "c": 0.11}, "Si": {"a": 0.093, "b": 0.096, "c": 0.091}, "O": {"a": 0.117, "b": 0.123, "c": 0.113}}}, "structure": {"cell": {"a": 5.467, "b": 5.456, "c": 8.774, "beta": 127.51}, "sites": [["Ag", "2a", 0, 0.1995, 0], ["Ag", "2a", 0.2197, 0.2981, 0.7356], ["Zn", "2a", 0.4809, 0.1914, 0.4924], ["Si", "2a", 0.7343, 0.3115, 0.2442], ["O", "2a", 0.0648, 0.2894, 0.2816], ["O", "2a", 0.4742, 0.1536, 0.0517], ["O", "2a", 0.6248, 0.4017, 0.7112], ["O", "2a", 0.7692, 0.2069, 0.4313]], "relaxed_in": "r²SCAN", "starting_structure": "a measured one from the Crystallography Open Database"}, "ground_state": {"method": "r²SCAN", "program": "dft", "energy_above_hull_meV_per_atom": 15, "magnetic_order": "none"}, "notes_on_the_results": {"notes": ["For the interpolation, each force constant, apart from the dipoles' part, which is summed by Ewald's method, is shared among its pair's periodic images, with weights that fall as the seventh power of their distance, and the shares are then adjusted to meet Born and Huang's conditions of rotational invariance and zero stress. That leaves the modes at the superlattice's own wavevectors as they were calculated.", "Calculated apart, the lowest mode is 17 cm⁻¹ at q = (1/8, 1/8, −1/8), where the interpolation gives 16.", "The zone's boundary is listed only where a wave doubles the cell. The softest mode there has 72% of its kinetic energy on Ag, 12% on O and 12% on Zn. Ag moves furthest.", "The dispersion's lines are in the reciprocal axes of the conventional cell, and run from Γ up to the wave that doubles the primitive cell. A point with * is interpolated, which is least sure for the lowest branches, and can make a real mode imaginary, or an imaginary one real. At ζ = 0 the longitudinal modes have their shift for that direction."]}, "run_times": {"this_property": ["r²SCAN single point, 2 runs (16 atoms): 33 s (128 k-points) and 46 s (144 k-points) on 4 vCPUs (AMD EPYC).", "r²SCAN single point, 266 runs: from 9 s (16 atoms, 128 k-points) to 3.5 min (128 atoms, 18 k-points) on 16 vCPUs, summing to 3.6 h.", "r²SCAN DFPT permittivity and Born charges with their ground state (16 atoms, 120 k-points, further k-points of its own for the field's response): 3.1 min on 4 vCPUs (AMD EPYC 9R45).", "phonopy, phonon spectrum and thermal properties from given force constants (16 atoms): 5 s on 4 vCPUs (AMD EPYC).", "phonopy, phonon spectrum and thermal properties from given force constants (16 atoms): 33 s on 1 vCPU (Intel Xeon).", "phonopy, phonon density of states from given force constants (16 atoms): 11 s on 1 vCPU (Intel Xeon).", "phonopy, phonon dispersion from given force constants (16 atoms): 1 s on 1 vCPU (Intel Xeon).", "Together these used 58 vCPU-hours."]}}